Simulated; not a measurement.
{"formula": "SiAs2", "space_group": "Pbam", "property": "point defect", "of": {"defect": "C on As's site", "site": ["As", "4h", 0.0472, 0.8896, 0.5]}, "method": {"name": "r²SCAN+rVV10 supercell at one k-point, searched from several starting structures in PBEsol, corrected for its size, and set against HSE06's band edges", "program": "VASP 6.6.1, with our DFT code for the band edges and the permittivity, and pydefect 0.10.1 for the correction", "known_error": "Twenty-four acceptors' levels were 0.26 eV from measured ones on average, and mostly too deep; formation energies were 0.5 eV off for Schottky and Frenkel pairs, nearly all in halides, and a like calculation of neutral oxygen vacancies was 0.8 eV off."}, "notes": ["The remaining notes are on the crystal's structure and ground state.", "The gap in r²SCAN+rVV10 is typically 20 to 30% too narrow, by our tests."], "caution": "Some of these results are doubtful; see the notes after them.", "structure": {"cell": {"a": 10.171, "b": 15.047, "c": 3.65}, "sites": [["Si", "4g", 0.0918, 0.1462, 0], ["Si", "4h", 0.1897, 0.7641, 0.5], ["As", "4g", 0.1671, 0.2942, 0], ["As", "4g", 0.2277, 0.5449, 0], ["As", "4h", 0.0472, 0.8896, 0.5], ["As", "4h", 0.0983, 0.6141, 0.5]], "relaxed_in": "r²SCAN+rVV10", "starting_structure": "a calculated one from the Materials Project"}, "values": {"host_band_gap_eV": 1.5, "stable_charges": [0, -1], "transition_levels": [{"charges": "0/-1", "above_valence_band_eV": 0.31, "below_conduction_band_eV": 1.19}], "formation_energy_with_fermi_level_at_valence_band_top_eV": {"+1": 2.82, "0": 2.25, "-1": 2.56}, "formation_energy_with_fermi_level_in_mid_gap_eV": 1.81, "growth_for_these_energies": {"favours_the_defect": "most", "chemical_potentials_from_elements_at_0_K_eV": {"C": -0.33, "As": 0.0}, "in_equilibrium_with": ["elemental As", "solid SiC from the Materials Project"]}, "unpaired_electrons": {"0": 1, "-1": 0}, "capture_of_a_carrier": {"charge_before": 0, "captures": "electron", "zero_phonon_line_eV": 1.19, "relaxation_energy_eV": 0.2, "mean_phonon_energy_meV": 46, "huang_rhys_factor": 4.3, "classical_barrier_to_nonradiative_capture_eV": 1.23, "emission_peak_if_radiative_eV": 0.99, "emission_width_at_300_K_eV": 0.27}}, "ground_state": {"method": "r²SCAN+rVV10", "program": "our DFT code", "energy_above_hull_meV_per_atom": 0, "magnetic_order": "none"}, "notes_on_the_results": {"notes": ["Charges from +1 to −1 were calculated, in a supercell of 72 atoms whose images lie 10.2 Å apart. There, at one mean-value k-point, away from Γ, VASP relaxed nine defect structures with PBEsol, and then, with r²SCAN+rVV10, the best at each charge that the defect held. A relaxation stops, often at its first step in the second functional, once it is predicted to gain under 4 meV more in the first or 8 meV in the second, and that gain is counted. One that runs out of steps may have up to 50 meV left. The size correction (after Kumagai and Oba) uses a static permittivity of 9.1 to 12.5 by axis. Of three sites it is on the one that is lowest at a charge of −1, by 0.10 and 1.03 eV in PBEsol. Its other charges were started only there, and on another site its levels may differ. Of the four sites that As has, only three were calculated.", "Aligned by the mean electrostatic potential, HSE06's valence-band top lies 0.16 eV below r²SCAN+rVV10's, and its conduction-band bottom 0.19 eV above r²SCAN+rVV10's, whose gap is 1.15 eV with the supercell's settings. Unless it is said below, a deep level stays put while those edges move, so its depth changes by that edge's shift.", "At a charge of −1, it has 3 Si at 1.84 Å, where As had 3 Si at 2.37 Å, and lies 0.7 Å off the site. At a charge of 0, with one unpaired electron and 51% of the atoms' spin on one C, it has 3 Si at 1.88 Å, where As had 3 Si at 2.37 Å, and lies 0.8 Å off the site.", "At a charge of 0 the defect can capture an electron from the conduction-band bottom, which frees 1.19 eV. The atoms then move, by 2.2 amu^½ Å in mass-weighted distance, and give 0.20 eV to phonons, so the emission peaks at 0.99 eV. By the forces that set off that motion, the phonons' mean energy is 46 meV, and so the Huang–Rhys factor is 4.3. That makes the band 0.23 eV wide at half its height in the cold, and 0.27 eV at 300 K. The two states' parabolas cross 1.2 eV up, which is the classical barrier to capture without light. Any error in HSE06's gap passes into these energies. Stiff modes rule the phonons' mean energy, so the Huang–Rhys factor is a lower bound. In our tests in GaN, this method's emission peaks were 0.15 to 0.9 eV too low.", "At a charge of +1, where it isn't stable, the last carriers may be the band's own, which only so small a cell holds near the defect. Only the nearest neighbours are listed, so longer bonds may be left out."]}, "run_times": {"this_property": ["Our DFT code, r²SCAN single point (24 atoms, 20 k-points): 8 s on 16 vCPUs (AMD EPYC).", "Our DFT code, r²SCAN single point (24 atoms, 72 k-points): 31 s on 4 vCPUs (Intel Xeon 6975P-C).", "Our DFT code, r²SCAN single point with band energies, 4 runs (24 atoms): from 23 s (20 k-points, bands at 15 k-points) to 31 s (20 k-points, bands at 7 k-points) on 4 vCPUs, summing to 1.9 min.", "Our DFT code, HSE06 single point with band energies (24 atoms, 32 k-points, bands at 2 k-points): 4.0 min on 32 vCPUs (AMD EPYC).", "Our DFT code, r²SCAN DFPT Γ-point phonons, permittivity and Born charges with their ground state (24 atoms, 40 k-points, further k-points of its own for the field's response): 4.3 min on 16 vCPUs (AMD EPYC).", "pydefect, finite-size charge corrections, 10 runs: 2 to 4 s each on 4 vCPUs (AMD EPYC), summing to 24 s.", "Its runs, timed or not, include those on the perfect crystal, and any on an element, but not those behind its hull of competing phases."]}}